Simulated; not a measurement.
{"formula": "BiVO4", "space_group": "Cmcm", "property": "elastic stiffness", "method": {"name": "r²SCAN, from the stresses under strains of about 1% with the atoms relaxed, at 0 K", "program": "dft", "known_error": "In our tests of r²SCAN on semiconductors and insulators without moments, the bulk modulus was typically 6% from the measured one (167 crystals), and the shear modulus 4%, mostly too high (57)."}, "notes": ["The constants are the independent ones, in Voigt's notation, with x along a and y in the plane of a and b.", "The first three moduli are a polycrystal's, as Hill's means of Reuss's and Voigt's bounds, and they give the sound speeds and the Debye temperature. The hydrostatic bulk modulus is a single crystal's, in the limit of zero pressure. The minimum conductivity is Cahill's estimate of what vibrations alone would carry in the same solid fully disordered, at high temperature, and isn't the crystal's.", "An elastically stable crystal can still have unstable vibrations.", "The values leave out spin–orbit coupling.", "The remaining notes are on the crystal's structure and ground state.", "With spin–orbit coupling a gap in r²SCAN is usually too narrow, so it needn't be nearer the real one than the gap without."], "caution": "Some of these results are doubtful; see the notes after them.", "structure": {"cell": {"a": 5.887, "b": 8.804, "c": 7.422}, "sites": [["Bi", "4a", 0, 0, 0], ["V", "4c", 0, 0.3647, 0.25], ["O", "8f", 0, 0.2579, 0.0636], ["O", "8g", 0.2492, 0.4749, 0.25]], "relaxed_in": "r²SCAN", "starting_structure": "a calculated one from the Alexandria database"}, "values": {"bulk_modulus_GPa": 60.9, "shear_modulus_GPa": 28.4, "young_modulus_GPa": 73.7, "poisson_ratio": 0.3, "elastically_stable": true, "elastic_constants_GPa": {"C11": 154, "C12": 39.8, "C13": 80.9, "C22": 54.2, "C23": 34.2, "C33": 125, "C44": 35.2, "C55": 48.8, "C66": 14.6}, "density_g_per_cm3": 5.59, "hydrostatic_bulk_modulus_GPa": 50.5, "bulk_modulus_bounds_GPa": [50.5, 71.4], "shear_modulus_bounds_GPa": [25.2, 31.6], "universal_anisotropy_index": 1.7, "bulk_over_shear_modulus": 2.15, "young_moduli_along_x_y_z_GPa": [94.3, 41.8, 78.0], "linear_compressibilities_along_x_y_z_per_TPa": [0.7, 15.9, 3.2], "longitudinal_sound_speed_km_per_s": 4.2, "transverse_sound_speed_km_per_s": 2.25, "mean_sound_speed_km_per_s": 2.51, "debye_temperature_K": 297, "minimum_lattice_thermal_conductivity_W_per_m_K": 0.76}, "measured": ["Measured on BiVO4 (C2/c): bulk modulus 150 GPa.", "Measured on BiVO4 (pucherite, Pbcn): density 6.63 g/cm³ (calculated from unit cell, X-ray).", "Measured on BiVO4 (pucherite, Pbcn): density 6.69 g/cm³."], "ground_state": {"method": "r²SCAN", "program": "dft", "energy_above_hull_meV_per_atom": 55, "magnetic_order": "none"}, "notes_on_the_results": {"notes": ["The crystal is so anisotropic that its polycrystal's bulk modulus, and what follows from that, is only a rough guide.", "The remaining notes are on the crystal's structure and ground state.", "The crystal lies 55 meV per atom above another structure of this formula, one from the Materials Project in space group I4_1/a.", "Without spin–orbit coupling, a wide gap in r²SCAN of an oxide of Bi is typically within about 10% of the measured edge of absorption."]}, "run_times": {"this_property": ["r²SCAN relaxation in a fixed cell for the elastic constants, 6 runs (12 atoms, 96 k-points, 5 steps): 9 to 14 s each on 16 vCPUs (AMD EPYC), summing to 70 s.", "r²SCAN relaxation in a fixed cell for the elastic constants (12 atoms, 96 k-points, 1 step): 12 s on 4 vCPUs (AMD EPYC).", "Together these used 19 vCPU-minutes."]}}